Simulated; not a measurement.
{"formula": "Ho2Zn(SO4)2(TeO3)2", "space_group": "P-1", "property": "lattice thermal conductivity", "of": {"temperature_K": 300}, "method": {"name": "the phonons' Boltzmann equation with three-phonon, four-phonon and isotope scattering, and wave-like tunnelling between branches, on forces from r²SCAN", "program": "Our DFT code, phono3py 4.13 and FourPhonon 1.3, with our own scripts for the force constants", "known_error": "In our test of r²SCAN near 300 K on 44 crystals that are bonded in three dimensions, it lay typically 13% above single crystals' measured values and 50% above polycrystals', and one in ten was off by a factor of 2."}, "notes": ["The crystal is taken as perfectly ordered, and any mixing of its elements on one kind of site, as in a solid solution, would usually lower the conductivity, and greatly if their masses differ widely.", "The conductivity is a mean over directions, for the perfect lattice as it is at 0 K, whether or not that survives to this temperature.", "The force constants were fitted to the forces in 142 randomly displaced supercells, with Born charges found by perturbation theory in our DFT code with r²SCAN.", "The strongest bonds set the cubic forces' share, which says little of a loosely held atom.", "The carriers' medians are weighted by the heat that each mode carries, and that of the free path needn't be the product of the other two. These medians follow whichever modes still carry the heat, so more scattering can raise them.", "Branches are counted from the lowest at each wavevector.", "The phonons' mesh has 315 wavevectors, and a listed mode's share of the heat is that of all its equivalent wavevectors together. The modes nearest Γ also stand for the longer waves that the mesh misses, so their shares, and those of the lowest frequencies, depend on the mesh. The four-phonon rates are sampled at random, so the lifetime and share of a mode that is scattered mostly that way can be far off.", "Tunnelling between branches is in the conductivity, and is left out of the shares of the heat and of the medians.", "The 4f levels of Ho, which scatter phonons and hold heat in a real crystal, are left out.", "An element's sites are numbered in the order in which the structure lists them.", "Wavevectors q are in the reciprocal axes of the conventional cell.", "Our tests of these vibrations against measurement had no crystal with a partly filled 4f shell in the core.", "The values leave out spin–orbit coupling.", "The remaining notes are on the crystal's structure and ground state.", "Ho is calculated as trivalent, with its 4f electrons held in the core, so their moment and levels are left out. Its PAW file is pslibrary's, regenerated with an added f projector that was set by agreement with VASP.", "The gap in r²SCAN is usually too narrow, but the 4f levels that are left out, above all Pr's and Tb's, can really lie inside a wide gap, and make the real one narrower still.", "The ground state's values with spin–orbit coupling are our DFT code's without it, plus the changes that VASP finds in r²SCAN, since our DFT code can't add it with our PAW files that hold 4f electrons in the core."], "structure": {"cell": {"a": 5.232, "b": 7.776, "c": 8.055, "alpha": 64.27, "beta": 73.24, "gamma": 85.44}, "sites": [["Ho", "2i", 0.0775, 0.2518, 0.5177], ["Zn", "1a", 0, 0, 0], ["Te", "2i", 0.4847, 0.7255, 0.1625], ["S", "2i", 0.2408, 0.7538, 0.7483], ["O", "2i", 0.1092, 0.5913, 0.751], ["O", "2i", 0.1336, 0.77, 0.9304], ["O", "2i", 0.1785, 0.9249, 0.5865], ["O", "2i", 0.2479, 0.5593, 0.3958], ["O", "2i", 0.2487, 0.923, 0.1686], ["O", "2i", 0.2783, 0.1943, 0.7459], ["O", "2i", 0.4686, 0.2672, 0.2871]], "relaxed_in": "r²SCAN", "starting_structure": "a calculated one from the Materials Project"}, "values": {"conductivity_W_per_m_K": 1.6, "conductivity_by_axis_W_per_m_K": {"a": 1.9, "b": 1.4, "c": 1.4}, "principal_conductivities_W_per_m_K": [1.3, 1.5, 1.9], "isotopically_pure_conductivity_W_per_m_K": 1.6, "conductivity_in_100_nm_grains_W_per_m_K": 1.3, "conductivity_by_axis_within_one_100_nm_grain_W_per_m_K": {"a": 1.6, "b": 1.2, "c": 1.2}, "frequency_below_which_heat_is_carried_in_100_nm_grains_cm-1": {"50%": 47, "90%": 235}, "percent_of_heat_by_the_lowest_three_branches_in_100_nm_grains": 69, "lattice_thermal_diffusivity_mm2_per_s": 0.72, "isochoric_heat_capacity_MJ_per_m3_K": 2.19, "heat_carriers": {"median_free_path_nm": 15, "median_speed_km_per_s": 2.3, "median_lifetime_ps": 6.2, "percent_of_heat_capacity_that_carries_half_the_heat": 0.81}, "frequency_below_which_heat_is_carried_cm-1": {"50%": 41, "90%": 202}, "percent_of_heat_by_frequency_cm-1": {"0 to 50": 61, "50 to 100": 19, "100 to 150": 5, "150 to 200": 4, "200 to 250": 3, "250 to 300": 2, "300 to 350": 1, "350 to 400": 1, "over 400": 5}, "percent_of_heat_by_branch": {"1": 29, "2": 32, "3": 14, "4": 2, "5": 2, "6": 1, "7 to 63": 19}, "modes_that_carry_the_most_heat": [{"branch": 3, "at": "q = (0, 1/7, 0)", "equivalent_wavevectors": 2, "frequency_cm-1": 30, "speed_km_per_s": 4.2, "lifetime_ps": 12, "percent_of_heat": 2.4}, {"branch": 2, "at": "q = (1/9, 0, 1/5)", "equivalent_wavevectors": 2, "frequency_cm-1": 24, "speed_km_per_s": 2.7, "lifetime_ps": 23, "percent_of_heat": 2.3}, {"branch": 2, "at": "q = (1/9, 0, 0)", "equivalent_wavevectors": 2, "frequency_cm-1": 20, "speed_km_per_s": 2.8, "lifetime_ps": 23, "percent_of_heat": 2.3}, {"branch": 1, "at": "q = (0, 0, 1/5)", "equivalent_wavevectors": 2, "frequency_cm-1": 25, "speed_km_per_s": 2.6, "lifetime_ps": 24, "percent_of_heat": 2.3}, {"branch": 2, "at": "q = (1/9, 1/7, 1/5)", "equivalent_wavevectors": 2, "frequency_cm-1": 26, "speed_km_per_s": 2.5, "lifetime_ps": 25, "percent_of_heat": 2.2}, {"branch": 2, "at": "q = (0, 1/7, 0)", "equivalent_wavevectors": 2, "frequency_cm-1": 17, "speed_km_per_s": 2.5, "lifetime_ps": 29, "percent_of_heat": 2.1}, {"branch": 2, "at": "q = (0, 1/7, 1/5)", "equivalent_wavevectors": 2, "frequency_cm-1": 25, "speed_km_per_s": 2.8, "lifetime_ps": 16, "percent_of_heat": 1.8}, {"branch": 3, "at": "q = (0, 0, 1/5)", "equivalent_wavevectors": 2, "frequency_cm-1": 36, "speed_km_per_s": 3.6, "lifetime_ps": 8.4, "percent_of_heat": 1.5}], "heat_capacity_weighted_anharmonic_linewidth_percent_of_frequency": 3.4, "cubic_forces_at_classical_thermal_displacements_percent_of_harmonic": 14, "four_phonon_percent_of_heat_carrying_phonons_scattering": 28, "tunnelling_percent_of_conductivity": 19}, "ground_state": {"method": "r²SCAN", "program": "our DFT code", "energy_above_hull_meV_per_atom": 0, "magnetic_order_without_4f_moments": "none"}, "notes_on_the_results": {"notes": ["The direction of the lowest principal value lies 33° from b.", "The conductivity would be 40% higher without four-phonon scattering, and unchanged in the relaxation-time approximation.", "Our own correction for the longest sound waves, which phono3py's mesh samples poorly, gives 13% of the conductivity.", "The grains' walls are taken to scatter every phonon. The conductivity in grains includes 0.30 W/(m K) of tunnelling, which was calculated again with the walls' scattering added to the modes' widths. The values by axis within one grain include tunnelling.", "Tunnelling isn't calculated again for the mean values without four-phonon scattering and with one isotope of each element, but is held at 0.30 W/(m K).", "By the fitted force constants, the lowest optical mode at Γ is 68 cm⁻¹, with 47% of its kinetic energy on O (24% on O1 and 18% on O7) and 36% on Ho; and the lowest mode of the waves that double the cell, at q = (0, 1/2, 0), is 28 cm⁻¹, moving the atoms mostly along a, with 33% of its kinetic energy on Ho, 31% on O, 19% on Te and 11% on S. Under 40 cm⁻¹ the fit can be off by tens of cm⁻¹, and can hide a weak instability. A mode can be low because its atoms are heavy, so these shares needn't show which atom is held most loosely.", "A separate calculation of its harmonic spectrum, by frozen waves, found no imaginary mode at its own wavevectors."]}, "run_times": {"this_property": ["Drawing of randomly displaced supercells: 3 s on 4 vCPUs (AMD EPYC).", "Our DFT code, r²SCAN single point, 130 runs: from 8 s (105 atoms, 2 k-points) to 29 s (105 atoms, 2×2×2 k-mesh) on 16 vCPUs, summing to 31 min.", "Our DFT code, r²SCAN single point, 16 runs: from 18 s (63 atoms, 3 k-points) to 26 s (84 atoms, 2 k-points) on 4 vCPUs (AMD EPYC), summing to 5.8 min.", "Our DFT code, r²SCAN DFPT permittivity and Born charges with their ground state (21 atoms, 45 k-points): 2.2 min on 16 vCPUs (AMD EPYC).", "phono3py and FourPhonon, phonon Boltzmann transport with three-phonon scattering and randomly sampled four-phonon processes, after a fit of force constants to given forces (21 atoms, 315 three-phonon q-points): 14 min on 16 vCPUs (AMD EPYC).", "Together these used 13 vCPU-hours."]}}